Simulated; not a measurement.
{"formula": "Mg4AgZn3", "space_group": "R-3m", "property": "plasma frequency and Fermi velocity", "method": {"name": "r²SCAN", "program": "The DFT code and BoltzTraP2 26.3.1", "known_error": "In our tests on 28 metals, its plasma frequencies missed the measured ones by 13% in the median and were mostly too high, most of all in the magnets Fe and FeSn, at 1.7 and 2.6 times the measured."}, "notes": ["BoltzTraP2 interpolated the bands from 1030 irreducible k-points. The sums over the Fermi surface are at 300 K, without spin–orbit coupling. The plasma frequency is Drude's, unscreened. All electrons are taken to have one mean free path λ, which isn't calculated. Correlations that make electrons heavier are left out."], "values": {"plasma_frequency_eV": 7.95, "rms_fermi_velocity_1e5_m_per_s": 12.3, "resistivity_times_mean_free_path_1e-16_ohm_m2": 9.87, "lowest_plasma_frequency_eV": 7.75, "highest_plasma_frequency_eV": 8.05, "resistivity_times_mean_free_path_along_best_axis_1e-16_ohm_m2": 9.52, "resistivity_times_mean_free_path_along_worst_axis_1e-16_ohm_m2": 10.7}, "structure": {"cell": {"a": 4.631, "c": 22.612}, "sites": [["Mg", "6c", 0, 0, 0.1254], ["Mg", "6c", 0, 0, 0.3754], ["Ag", "3a", 0, 0, 0], ["Zn", "3b", 0, 0, 0.5], ["Zn", "6c", 0, 0, 0.25]], "relaxed_in": "r²SCAN", "starting_structure": "a calculated one from the Alexandria database"}, "ground_state": {"method": "r²SCAN", "program": "dft", "energy_above_hull_meV_per_atom": 52, "magnetic_order": "none"}, "notes_on_the_results": {"notes": ["The plasma frequency is 8.05 eV in the ab plane and 7.75 along c, with a root mean square of 7.95. On their own k-mesh, these sums have 0.28 states per eV and atom at the Fermi level.", "The resistivity times λ is 9.52 × 10⁻¹⁶ Ω m² in the ab plane and 10.7 along c, with a harmonic mean of 9.87."]}, "run_times": {"this_property": ["r²SCAN single point with band energies, 2 runs (8 atoms, 392 k-points): 10 s (bands at 58 k-points) and 17 s (bands at 144 k-points) on 4 vCPUs (AMD EPYC).", "r²SCAN single point with band energies, 5 runs (8 atoms, 392 k-points): from 9 s (bands at 396 k-points) to 15 s (bands at 1,030 k-points) on 16 vCPUs (AMD EPYC), summing to 57 s.", "BoltzTraP2, band interpolation and Boltzmann transport, 4 runs (8 atoms, 7 bands): from 15 s (58 irreducible k-points) to 21 s (1,030 irreducible k-points) on 4 vCPUs (AMD EPYC), summing to 72 s.", "Together these used 22 vCPU-minutes."]}}